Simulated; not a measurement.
{"series": "Guests in place of Co at the Σ3 (112) twin boundary of CoSi (B20)", "what_changes": "the guest", "about": "These values are gathered from the members' own records, and the series may have further members that aren't given here. A pair of members is compared in the methods that have both. The methods disagree on it if two put it in opposite orders, each by more than any stated margin, and it's otherwise too close to tell if one is within that margin. Signs are counted likewise. A percentage is null where the mean size is within the margin. Agreement between methods doesn't show that they're right.", "quantities": [{"quantity": "segregation energy, in eV: the guest's lowest form at the boundary less its lowest in the bulk, so negative where it's bound"}, {"quantity": "change in the ideal work of separation, in eV for each guest, when the boundary is parted into two free faces, with the guest in its lowest form on or just under either face"}]}